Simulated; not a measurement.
{"material": "TiIr on AlGaN₂(000-1)", "family": "contacts to nitride semiconductors", "design": {"semiconductor": "AlGaN2", "face": "(000-1)", "contact": "TiIr"}, "name": "TiIr on AlGaN₂(000-1)", "semiconductor": "AlGaN2", "semiconductor_face": "(000-1)", "contact": "TiIr", "contact_structure": "relaxed from COD 1523519", "contact_space_group": "P4/mmm", "spin": "none, so any magnetic order is left out", "terminating_element": null, "segregated_element": null, "method": "Periodic cells of alternating semiconductor and contact, each with two interfaces and its own orientation of the contact, which takes the strain. The learned potential PET-MAD chose each cell's endings and arrangement. Our DFT code then relaxed all but the semiconductor's middle in r²SCAN (PAW, 480 eV). A barrier joins r²SCAN's Fermi level to the bulk's HSE06 band edges through the electrostatic potential in that middle, with spin–orbit coupling in the valence edge. It is the named face's, and the interface energy is the mean of that face's and the opposite one's. The interface energy is against the bulk semiconductor and the strained contact, whose strain energy is the learned potential's, at the chemical potentials given, which are in the middle of any range that is left free, and against the pure element for any added atoms. That with no reservoir has each cell at the potentials that favour it least, of those that the two crystals allow with the difference between the two mixed elements held as given. A relaxation has settled once its forces are under 0.12 eV/Å and the next step promises under 0.03 eV, or once they are under 0.35 eV/Å and two steps have gained under 0.03 eV.", "check_against_measurements": {"summary": "This method failed its comparison with measurements on such contacts. Against published electron barriers of 13 contacts on GaN and AlN, it was 1.16 eV off (root mean square), though studies of n-type and p-type layers differ by more than that among themselves. Within one study, the difference between two contacts was 1.00 eV off, which is worse than the 0.42 eV of predicting none. AlGaN₂, BN, most compounds and interface energies are unchecked. That comparison came before the search was made to favour stoichiometric faces, and a rerun of most of its cases was still worse than predicting none. The calculated gaps of GaN and AlN are 3.15 and 5.61 eV, against a measured 3.43 (Liu et al., MRS Proceedings) and 6.02 (Physical Review B 82, 075208, 2010). So these values are this method's, and aren't known to be a real contact's.", "properties": {}}, "notes": ["across this face the ordered alloy is a stack of pure planes, and each face is tried with only three of its four endings, so which parent compound's layer the contact meets, and a surplus of up to a plane, needn't be a preference", "on this polar face the barrier is rough, as the potential's slope in the semiconductor's middle is followed in a straight line to the face", "every interface is clean and at 0 K; the search lets the outer 3 to 4 Å of each crystal mix, which for a reactive metal can take up most or all of the contact, as that may be only 11 Å thick", "the search is short and can miss the lowest arrangement, and the barriers have no image lowering or band bending", "the k-mesh is shifted to leave out the zone's centre, so states at a band's very edge aren't sampled; a negative barrier means that the Fermi level lies in the band, and its size is rough", "VASP supplied the band edges' small steps from the k-mesh to the true extrema, and the spin–orbit shift", "the two mixed elements' chemical potentials differ as the energies of formation of AlN and GaN do, or as nearly as the contact allows", "in choosing the cells, any more or less N than a stoichiometric face has was priced at whichever end of the semiconductor's range of chemical potentials favours it least", "AlGaN₂ is an ordered crystal, which stands for the alloy with equal parts", "the search could add or remove outer atoms, so the element that meets the contact needn't be the one that usually ends this face"], "caution": "Some of these results are doubtful; see the notes after them.", "electron_barrier_eV": 1.68, "hole_barrier_eV": 2.5, "hse06_band_gap_eV": 4.18, "interface_energy_J_per_m2": -0.18, "interface_energy_with_no_reservoir_J_per_m2": 1.18, "values_are": "means over the cells", "cells_without_a_result": 0, "barrier_standard_error_eV": 0.27, "barrier_standard_error_is": "from the 0.27 eV by which such a contact's cells usually scatter", "chemical_potentials_against_the_elements_eV": {"Al": -2.6, "Ga": -0.65, "N": -0.65, "Ti": -0.94, "Ir": -0.94}, "cells": [{"contact_face": "(100)", "contact_strains_percent": [5.6, -6.9], "area_angstrom2": 60.0, "formula": "Al28Ga29Ir24N64Ti30", "electron_barrier_eV": 1.68, "hole_barrier_eV": 2.5, "interface_energy_J_per_m2": -0.18, "rough_electron_barrier_at_the_opposite_face_eV": 1.29, "k_mesh": [6, 2, 1], "largest_force_eV_per_angstrom": 0.083, "relaxation_settled": true, "thickest_mixed_layer_angstrom": 0.4, "contact_atoms": 54, "contact_atoms_over_3.6_angstrom_from_the_semiconductors": 29, "structure_from_the_learned_potential": {"lattice_angstrom": [[4.718, 2.724, 0.0], [-7.864, 8.172, 0.0], [-3.37, 3.896, 35.643]], "species": ["Ti", "Ti", "Ti", "Ti", "Ti", "Ti", "Ir", "Ir", "Ir", "Ir", "Ir", "Ir", "Ti", "Ti", "Ti", "N", "N", "Ti", "Ti", "Ti", "Ti", "N", "N", "N", "N", "N", "Ga", "Ga", "Ga", "Ga", "Ga", "N", "N", "N", "N", "N", "Ga", "Ga", "N", "N", "Al", "Al", "Al", "Al", "Al", "Al", "Al", "N", "N", "N", "N", "N", "N", "N", "Ga", "Ga", "Ga", "Ga", "Ga", "Ga", "Ga", "N", "N", "N", "N", "N", "N", "N", "Al", "Al", "Al", "Al", "Al", "Al", "Al", "N", "N", "N", "N", "N", "N", "N", "Ga", "Ga", "Ga", "Ga", "Ga", "Ga", "Ga", "N", "N", "N", "N", "N", "N", "N", "Al", "Al", "Al", "Al", "Al", "Al", "Al", "N", "N", "N", "N", "N", "N", "N", "Ga", "Ga", "Ga", "Ga", "Ga", "Ga", "Ga", "N", "N", "N", "N", "N", "N", "N", "Al", "Al", "Al", "Al", "Al", "Al", "Al", "N", "N", "N", "N", "N", "N", "N", "Ti", "N", "Ti", "Ti", "Ti", "Ga", "Ti", "Ir", "Ir", "Ir", "Ir", "Ir", "Ir", "Ti", "Ti", "Ti", "Ti", "Ti", "Ti", "Ir", "Ir", "Ir", "Ir", "Ir", "Ir", "Ti", "Ti", "Ti", "Ti", "Ti", "Ti", "Ir", "Ir", "Ir", "Ir", "Ir", "Ir"], "cartesian_positions_angstrom": [[-4.902, 8.123, -14.162], [-2.53, 9.484, -14.121], [-3.065, 4.936, -14.158], [1.11, 3.155, -14.12], [-1.224, 1.76, -14.087], [-0.718, 6.336, -14.12], [3.24, 2.138, -12.807], [-2.853, 7.256, -12.807], [-5.151, 5.83, -12.867], [0.845, 0.879, -12.844], [-1.069, 4.146, -12.819], [1.409, 5.308, -12.825], [-4.702, 8.172, -10.871], [-3.194, 5.483, -10.843], [1.576, 2.639, -10.807], [-4.685, 6.39, -9.889], [1.623, 0.903, -9.881], [4.647, 2.734, -10.611], [-1.598, 8.12, -10.61], [-1.692, 2.767, -10.699], [-0.027, 5.332, -10.668], [-3.178, 9.061, -9.907], [-1.596, 6.308, -9.902], [3.089, 3.646, -9.901], [-3.179, 3.679, -9.877], [0.017, 3.566, -9.887], [-3.154, 9.074, -7.917], [-1.577, 6.341, -7.917], [3.13, 3.638, -7.917], [-3.152, 3.649, -7.91], [0.008, 3.613, -7.914], [4.718, 2.728, -7.304], [-1.567, 8.171, -7.306], [-4.713, 8.172, -7.267], [0.001, 5.439, -7.29], [-1.578, 2.728, -7.284], [-4.704, 6.368, -7.926], [1.592, 0.908, -7.918], [-3.146, 5.454, -7.267], [1.577, 2.719, -7.27], [-4.715, 8.171, -5.367], [-3.145, 5.45, -5.366], [-1.569, 8.172, -5.383], [-1.572, 2.725, -5.373], [0.001, 5.446, -5.376], [0.002, 0.001, -5.382], [1.575, 2.723, -5.368], [-6.291, 9.078, -4.821], [-4.72, 6.355, -4.819], [-3.142, 9.081, -4.826], [-3.146, 3.63, -4.821], [-1.57, 6.357, -4.822], [3.148, 3.631, -4.822], [0.0, 3.631, -4.82], [-6.291, 9.08, -2.846], [-4.718, 6.356, -2.846], [-3.145, 9.08, -2.846], [-3.145, 3.632, -2.846], [-1.573, 6.356, -2.846], [3.145, 3.632, -2.846], [0.0, 3.632, -2.846], [-4.718, 8.172, -2.178], [-3.145, 5.448, -2.178], [-1.573, 8.172, -2.178], [-1.573, 2.724, -2.178], [0.0, 5.448, -2.178], [0.0, 0.0, -2.178], [1.573, 2.724, -2.178], [-4.718, 8.172, -0.286], [-3.145, 5.448, -0.286], [-1.573, 8.172, -0.286], [-1.573, 2.724, -0.286], [0.0, 5.448, -0.286], [0.0, 0.0, -0.286], [1.573, 2.724, -0.286], [-6.291, 9.08, 0.286], [-4.718, 6.356, 0.286], [-3.145, 9.08, 0.286], [-3.145, 3.632, 0.286], [-1.573, 6.356, 0.286], [3.145, 3.632, 0.286], [0.0, 3.632, 0.286], [-6.291, 9.08, 2.252], [-4.718, 6.356, 2.252], [-3.145, 9.08, 2.252], [-3.145, 3.632, 2.252], [-1.573, 6.356, 2.252], [3.145, 3.632, 2.252], [0.0, 3.632, 2.252], [-4.718, 8.172, 2.919], [-3.145, 5.448, 2.919], [-1.573, 8.172, 2.919], [-1.573, 2.724, 2.919], [0.0, 5.448, 2.919], [0.0, 0.0, 2.919], [1.573, 2.724, 2.919], [-4.714, 8.167, 4.799], [-3.144, 5.445, 4.811], [-1.568, 8.168, 4.808], [-1.576, 2.729, 4.808], [0.0, 5.452, 4.814], [0.002, 0.002, 4.803], [1.573, 2.729, 4.795], [-6.282, 9.086, 5.374], [-4.714, 6.353, 5.405], [-3.145, 9.076, 5.375], [-3.147, 3.633, 5.417], [-1.578, 6.354, 5.409], [3.141, 3.633, 5.379], [0.001, 3.632, 5.392], [1.599, 0.931, 7.313], [3.136, 3.634, 7.322], [0.0, 3.631, 7.341], [-3.147, 9.077, 7.313], [-4.709, 6.349, 7.363], [-1.591, 6.35, 7.368], [-3.149, 3.629, 7.384], [0.025, 0.013, 7.93], [-1.587, 8.185, 8.018], [-1.557, 2.709, 8.023], [-0.021, 5.44, 8.038], [-4.716, 8.176, 8.028], [1.57, 2.732, 8.043], [-3.152, 5.44, 8.095], [-7.833, 8.221, 9.764], [-1.633, 8.249, 9.88], [-1.515, 2.615, 9.895], [-0.041, 5.437, 9.912], [1.604, 2.761, 9.941], [-4.706, 8.186, 9.907], [-3.143, 5.398, 10.008], [-3.199, 9.183, 10.482], [-3.125, 3.495, 10.437], [-1.574, 6.452, 10.507], [-4.758, 6.372, 10.515], [3.218, 3.538, 10.498], [-0.021, 3.633, 10.547], [1.589, 0.927, 10.528], [3.856, 1.952, 12.183], [-3.028, 5.187, 12.423], [-1.948, 6.723, 12.468], [-2.928, 3.22, 12.39], [-4.755, 6.086, 12.488], [-0.029, 3.646, 12.578], [1.391, 0.785, 12.508], [-4.386, 8.101, 13.905], [-2.097, 9.507, 13.964], [-0.628, 1.53, 13.957], [-0.113, 5.966, 14.023], [1.876, 2.809, 14.04], [-2.574, 4.801, 14.385], [-2.286, 7.175, 15.457], [-4.658, 5.722, 15.477], [-0.349, 3.742, 15.423], [3.829, 2.054, 15.574], [1.43, 0.742, 15.547], [2.009, 5.117, 15.495], [-2.484, 4.749, 17.047], [-4.324, 7.941, 16.986], [1.697, 2.969, 17.032], [-0.137, 6.115, 16.921], [-1.961, 9.307, 17.002], [-0.668, 1.597, 17.015], [-2.213, 6.993, 18.454], [3.805, 2.017, 18.536], [1.923, 5.272, 18.492], [-4.572, 5.629, 18.466], [1.44, 0.674, 18.514], [-0.428, 3.901, 18.461], [-2.503, 4.771, 19.949], [-4.297, 7.881, 19.909], [1.693, 2.956, 19.919], [-0.15, 6.147, 19.935], [-1.96, 9.29, 19.907], [-0.684, 1.614, 19.89]]}, "structure_relaxed_in_r2scan": {"lattice_angstrom": [[4.718, 2.724, 0.0], [-7.864, 8.172, 0.0], [-3.381, 3.868, 35.595]], "species": ["Ti", "Ti", "Ti", "Ti", "Ti", "Ti", "Ir", "Ir", "Ir", "Ir", "Ir", "Ir", "Ti", "Ti", "Ti", "N", "N", "Ti", "Ti", "Ti", "Ti", "N", "N", "N", "N", "N", "Ga", "Ga", "Ga", "Ga", "Ga", "N", "N", "N", "N", "N", "Ga", "Ga", "N", "N", "Al", "Al", "Al", "Al", "Al", "Al", "Al", "N", "N", "N", "N", "N", "N", "N", "Ga", "Ga", "Ga", "Ga", "Ga", "Ga", "Ga", "N", "N", "N", "N", "N", "N", "N", "Al", "Al", "Al", "Al", "Al", "Al", "Al", "N", "N", "N", "N", "N", "N", "N", "Ga", "Ga", "Ga", "Ga", "Ga", "Ga", "Ga", "N", "N", "N", "N", "N", "N", "N", "Al", "Al", "Al", "Al", "Al", "Al", "Al", "N", "N", "N", "N", "N", "N", "N", "Ga", "Ga", "Ga", "Ga", "Ga", "Ga", "Ga", "N", "N", "N", "N", "N", "N", "N", "Al", "Al", "Al", "Al", "Al", "Al", "Al", "N", "N", "N", "N", "N", "N", "N", "Ti", "N", "Ti", "Ti", "Ti", "Ga", "Ti", "Ir", "Ir", "Ir", "Ir", "Ir", "Ir", "Ti", "Ti", "Ti", "Ti", "Ti", "Ti", "Ir", "Ir", "Ir", "Ir", "Ir", "Ir", "Ti", "Ti", "Ti", "Ti", "Ti", "Ti", "Ir", "Ir", "Ir", "Ir", "Ir", "Ir"], "cartesian_positions_angstrom": [[-4.874, 8.131, -14.031], [-2.482, 9.494, -13.991], [-3.007, 4.921, -14.198], [1.144, 3.206, -14.135], [-1.204, 1.792, -14.109], [-0.687, 6.317, -14.222], [3.247, 2.207, -12.803], [-2.783, 7.194, -12.792], [-5.056, 5.699, -12.846], [0.818, 0.987, -12.824], [-0.996, 4.141, -12.867], [1.426, 5.388, -12.858], [-4.698, 8.17, -10.831], [-3.259, 5.482, -10.818], [1.543, 2.589, -10.788], [-4.721, 6.402, -9.876], [1.61, 0.871, -9.87], [4.603, 2.743, -10.621], [-1.615, 8.077, -10.623], [-1.729, 2.764, -10.727], [-0.05, 5.313, -10.702], [-3.187, 9.058, -9.912], [-1.601, 6.301, -9.891], [3.074, 3.652, -9.893], [-3.199, 3.662, -9.878], [-0.012, 3.568, -9.892], [-3.156, 9.075, -7.936], [-1.576, 6.338, -7.933], [3.126, 3.644, -7.935], [-3.154, 3.644, -7.932], [0.002, 3.618, -7.939], [4.712, 2.726, -7.295], [-1.573, 8.17, -7.294], [-4.714, 8.174, -7.257], [0.0, 5.439, -7.279], [-1.58, 2.73, -7.275], [-4.711, 6.369, -7.931], [1.588, 0.905, -7.926], [-3.15, 5.452, -7.265], [1.571, 2.72, -7.269], [-4.717, 8.173, -5.369], [-3.147, 5.449, -5.374], [-1.573, 8.172, -5.386], [-1.575, 2.726, -5.379], [-0.0, 5.446, -5.381], [-0.002, 0.001, -5.386], [1.571, 2.724, -5.376], [-6.294, 9.079, -4.809], [-4.721, 6.355, -4.808], [-3.143, 9.082, -4.811], [-3.147, 3.632, -4.808], [-1.572, 6.357, -4.811], [3.146, 3.632, -4.811], [-0.001, 3.632, -4.808], [-6.291, 9.08, -2.846], [-4.718, 6.356, -2.846], [-3.145, 9.08, -2.846], [-3.145, 3.632, -2.846], [-1.573, 6.356, -2.846], [3.145, 3.632, -2.846], [0.0, 3.632, -2.846], [-4.718, 8.172, -2.178], [-3.145, 5.448, -2.178], [-1.573, 8.172, -2.178], [-1.573, 2.724, -2.178], [0.0, 5.448, -2.178], [0.0, 0.0, -2.178], [1.573, 2.724, -2.178], [-4.718, 8.172, -0.286], [-3.145, 5.448, -0.286], [-1.573, 8.172, -0.286], [-1.573, 2.724, -0.286], [0.0, 5.448, -0.286], [0.0, 0.0, -0.286], [1.573, 2.724, -0.286], [-6.291, 9.08, 0.286], [-4.718, 6.356, 0.286], [-3.145, 9.08, 0.286], [-3.145, 3.632, 0.286], [-1.573, 6.356, 0.286], [3.145, 3.632, 0.286], [0.0, 3.632, 0.286], [-6.291, 9.08, 2.252], [-4.718, 6.356, 2.252], [-3.145, 9.08, 2.252], [-3.145, 3.632, 2.252], [-1.573, 6.356, 2.252], [3.145, 3.632, 2.252], [0.0, 3.632, 2.252], [-4.718, 8.172, 2.919], [-3.145, 5.448, 2.919], [-1.573, 8.172, 2.919], [-1.573, 2.724, 2.919], [0.0, 5.448, 2.919], [0.0, 0.0, 2.919], [1.573, 2.724, 2.919], [-4.718, 8.17, 4.806], [-3.149, 5.448, 4.818], [-1.573, 8.171, 4.814], [-1.581, 2.731, 4.816], [-0.004, 5.455, 4.82], [-0.003, 0.005, 4.811], [1.569, 2.732, 4.803], [-6.285, 9.089, 5.367], [-4.72, 6.357, 5.396], [-3.148, 9.08, 5.369], [-3.152, 3.637, 5.408], [-1.581, 6.358, 5.401], [3.138, 3.636, 5.375], [-0.003, 3.637, 5.382], [1.588, 0.935, 7.318], [3.127, 3.639, 7.333], [-0.007, 3.639, 7.341], [-3.152, 9.081, 7.319], [-4.716, 6.355, 7.364], [-1.598, 6.358, 7.373], [-3.159, 3.639, 7.391], [0.016, 0.014, 7.918], [-1.589, 8.191, 8.008], [-1.566, 2.722, 7.998], [-0.029, 5.446, 8.026], [-4.721, 8.181, 8.008], [1.558, 2.735, 8.022], [-3.159, 5.452, 8.076], [-7.862, 8.232, 9.769], [-1.632, 8.256, 9.888], [-1.524, 2.629, 9.886], [-0.053, 5.444, 9.921], [1.598, 2.767, 9.944], [-4.722, 8.193, 9.902], [-3.148, 5.418, 10.011], [-3.206, 9.183, 10.462], [-3.135, 3.523, 10.4], [-1.582, 6.459, 10.498], [-4.762, 6.384, 10.504], [3.196, 3.567, 10.441], [-0.026, 3.635, 10.542], [1.567, 0.927, 10.49], [3.966, 1.844, 12.221], [-3.033, 5.215, 12.398], [-1.906, 6.736, 12.478], [-2.971, 3.263, 12.351], [-4.729, 6.144, 12.489], [-0.023, 3.572, 12.585], [1.414, 0.793, 12.468], [-4.395, 8.136, 13.928], [-2.074, 9.503, 13.976], [-0.512, 1.373, 14.001], [-0.07, 5.986, 14.051], [1.926, 2.744, 14.031], [-2.503, 4.793, 14.328], [-2.29, 7.183, 15.424], [-4.632, 5.685, 15.469], [-0.325, 3.712, 15.369], [3.834, 2.037, 15.641], [1.454, 0.72, 15.607], [2.062, 5.067, 15.429], [-2.444, 4.674, 16.996], [-4.299, 7.902, 16.973], [1.661, 3.033, 17.012], [-0.078, 6.018, 16.912], [-1.939, 9.292, 16.992], [-0.671, 1.623, 17.012], [-2.169, 6.94, 18.371], [3.784, 2.042, 18.508], [1.932, 5.251, 18.5], [-4.53, 5.548, 18.413], [1.445, 0.696, 18.506], [-0.431, 3.878, 18.451], [-2.47, 4.734, 19.934], [-4.239, 7.778, 19.83], [1.667, 3.004, 19.918], [-0.123, 6.1, 19.924], [-1.95, 9.272, 19.838], [-0.704, 1.673, 19.903]]}}], "notes_on_the_results": {"notes": ["in cell 1 the two interfaces together hold much more N than the semiconductor's formula gives, as the search could add and remove atoms; a real contact with less N to draw on could have another barrier", "a negative interface energy may mean that the two crystals gain by reacting, or may come from where a free chemical potential was put in its range. The barrier is that of the arrangements found, and another search could give a different one", "the search could add or remove atoms at the chemical potentials given, as if from a reservoir, and the interface energy includes what that gained; had the two crystals been their only source, with pure elements left over or the alloy's proportions shifted, the same cells would give 1.18 J/m², or less if those elements reacted in turn"]}, "run_times": ["structure search with the learned potential PET-MAD, 6 runs (76 to 204 atoms): 428 to 1,158 s each on 16 vCPUs (AMD EPYC).", "r²SCAN relaxation in our DFT code (175 atoms): 1,332 s on 16 vCPUs (Intel Xeon).", "r²SCAN single point in our DFT code (175 atoms): 720 s on 16 vCPUs (Intel Xeon)."]}